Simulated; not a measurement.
{"formula": "NH6AsO4", "space_group": "I-42d", "property": "relaxed structure and ground state", "method": {"name": "vdW-DF-cx", "program": "VASP 6.6.1", "in_general": "The crystal is relaxed with density functional theory in VASP, a plane-wave PAW code, using vdW-DF-cx, a nonlocal van der Waals functional, with spin. DFT starts from a learned potential's guess (PET-MAD or PET-OMat) where that lies near the starting structure, and from the starting structure too where the guess goes far. A few collinear magnetic orders are tried wherever a moment survives, and the relaxation keeps the starting symmetry unless such an order lowers it. All this is at 0 K, for perfectly ordered crystals, without zero-point energy, spin–orbit coupling or a Hubbard U. VASP gives the energies, forces and stresses, and our own optimiser moves the atoms and the cell, with the stress corrected for the finite cutoff.", "caveats": ["In the real crystal, the H of each of the shortest hydrogen bonds lies in one of two places at random. Here it lies midway between them."]}, "structure": {"cell": {"a": 7.593, "c": 7.867}, "sites": [["N", "4a", 0, 0, 0], ["H", "8d", 0.3439, 0.25, 0.125], ["H", "16e", 0.0191, 0.612, 0.3246], ["As", "4b", 0, 0, 0.5], ["O", "16e", 0.0905, 0.6625, 0.8711]], "relaxed_in": "vdW-DF-cx", "starting_structure": "a calculated one from the Materials Project", "before_relaxation": {"space_group": "I-42d", "cell": {"a": 7.633, "c": 8.01}, "sites": [["N", "4a", 0, 0, 0], ["H", "8d", 0.3428, 0.25, 0.125], ["H", "16e", 0.0155, 0.6114, 0.323], ["As", "4b", 0, 0, 0.5], ["O", "16e", 0.0913, 0.6644, 0.8693]]}}, "values": {"volume_Å3_per_atom": 9.45, "density_g_per_cm3": 2.33, "formation_energy_eV_per_atom": -0.908, "band_gap_eV": 4.48, "least_direct_gap_eV": 4.55, "magnetic_order": "none"}, "notes_on_the_results": {"notes": ["Relaxed NH₆AsO₄: space group I-42d, 24 atoms in the primitive cell, 9.45 Å³ per atom, 2.33 g/cm³", "Neighbours: N has 4 H at 1.04 Å. H1 has 2 O at 1.21 Å (175° apart). H2 has 1 N at 1.04 Å, and faces 1 O at 1.85 Å (N–H···O 158°). As has 4 O at 1.70 Å [AsO₄ tetrahedron]. O has 1 H at 1.21 Å and 1 As at 1.70 Å.", "Formation energy: −0.908 eV per atom, from N₂ molecules, H₂ molecules, grey As (space group R-3m) and O₂ molecules.", "Magnetism: no moments survive from a start with parallel spins.", "Band gap (vdW-DF-cx): 4.48 eV, indirect, from a point near k = (0.4, 0.4, 0) to Γ. The least direct gap is 4.55 eV, at Γ. Here k is in the reciprocal axes of the conventional cell."]}, "run_times": {"this_calculation": ["VASP, vdW-DF-cx single point (24 atoms, 3×3×3 k-mesh, spin-polarised, light settings): 24 s on 32 vCPUs (AMD EPYC).", "The learned potential PET-OMat, finite-difference Hessian to precondition DFT's relaxation, 2 runs (24 atoms): 11 to 18 s each on 4 vCPUs (Intel Xeon).", "VASP, vdW-DF-cx relaxation, 2 runs (24 atoms): 76 s (3×3×3 k-mesh, 4 steps) and 3.1 min (5×5×5 k-mesh, 3 steps) on 32 vCPUs (AMD EPYC).", "VASP, vdW-DF-cx single point with band energies (24 atoms, 45 k-points, bands at 51 k-points): 88 s on 32 vCPUs (Intel Xeon).", "Together these used 3.4 vCPU-hours."]}}